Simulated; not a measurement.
{"formula": "Hf5MoFe4", "space_group": "P4/mmm", "property": "plasma frequency and Fermi velocity", "method": {"name": "r²SCAN", "program": "The DFT code and BoltzTraP2 26.3.1", "known_error": "In our tests on 28 metals, its plasma frequencies missed the measured ones by 13% in the median and were mostly too high, most of all in the magnets Fe and FeSn, at 1.7 and 2.6 times the measured."}, "notes": ["BoltzTraP2 interpolated the bands from 3165 irreducible k-points. The sums over the Fermi surface are at 300 K, without spin–orbit coupling. The plasma frequency is Drude's, unscreened. All electrons are taken to have one mean free path λ, which isn't calculated. Correlations that make electrons heavier are left out.", "These are the figures of the magnetic order that is given, and can change much with that order.", "The remaining notes are on the crystal's structure and ground state.", "r²SCAN puts the magnetic metals Cr, Fe and Co too low in energy beside many of their compounds, so one that has been made can seem unstable, most of all where that element is among its competing phases.", "r²SCAN can give a metal moments that are too large, or that the real one lacks, and can choose the wrong order."], "caution": "The crystal's structure or ground state is in some doubt; see the notes after the results.", "values": {"plasma_frequency_eV": 3.82, "rms_fermi_velocity_1e5_m_per_s": 3.86, "resistivity_times_mean_free_path_1e-16_ohm_m2": 14.2, "lowest_plasma_frequency_eV": 1.97, "highest_plasma_frequency_eV": 4.46, "resistivity_times_mean_free_path_along_best_axis_1e-16_ohm_m2": 10.4, "resistivity_times_mean_free_path_along_worst_axis_1e-16_ohm_m2": 53.1}, "structure": {"cell": {"a": 3.179, "c": 15.899}, "sites": [["Hf", "1a", 0, 0, 0], ["Hf", "2g", 0, 0, 0.1948], ["Hf", "2g", 0, 0, 0.3906], ["Mo", "1d", 0.5, 0.5, 0.5], ["Fe", "2h", 0.5, 0.5, 0.0974], ["Fe", "2h", 0.5, 0.5, 0.2928]], "relaxed_in": "r²SCAN", "starting_structure": "a calculated one from the Alexandria database"}, "ground_state": {"method": "r²SCAN", "program": "dft", "energy_above_hull_meV_per_atom": 101, "magnetic_order": "antiferromagnetic", "kind_of_order_is_decided_in_this_method": false}, "notes_on_the_results": {"notes": ["The plasma frequency is 4.46 eV in the ab plane and 1.97 along c, with a root mean square of 3.82. On their own k-mesh, these sums have 0.60 states per eV and atom at the Fermi level.", "The resistivity times λ is 10.4 × 10⁻¹⁶ Ω m² in the ab plane and 53.1 along c, with a harmonic mean of 14.2.", "The remaining notes are on the crystal's structure and ground state.", "The magnetic order is undecided, since the lowest states are too close to rank with confidence."]}, "run_times": {"this_property": ["r²SCAN single point with band energies, 22 runs (20 atoms, 288 k-points, spin-polarised): from 60 s (bands at 108 k-points) to 6.5 min (bands at 317 k-points) on 16 vCPUs, summing to 46 min.", "BoltzTraP2, band interpolation and Boltzmann transport, 4 runs (20 atoms, 44 bands): from 6 s (42 irreducible k-points) to 22 s (1,155 irreducible k-points) on 4 vCPUs (AMD EPYC), summing to 46 s.", "BoltzTraP2, band interpolation and Boltzmann transport (20 atoms, 44 bands, 3,165 irreducible k-points): 86 s on 32 vCPUs (AMD EPYC).", "Together these used 13 vCPU-hours."]}}